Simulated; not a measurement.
{"formula": "Ba4Ag3Ge20", "space_group": "Pm-3n", "property": "relaxed structure and ground state", "method": {"name": "revPBE", "program": "dft", "in_general": "The crystal is relaxed with density functional theory in a plane-wave PAW code, using revPBE, a GGA functional, with spin. DFT starts from a learned potential's guess (PET-MAD or PET-OMat) where that lies near the starting structure, and from the starting structure too where the guess goes far. A few collinear magnetic orders are tried wherever a moment survives, and the relaxation keeps the starting symmetry unless such an order lowers it. All this is at 0 K, for perfectly ordered crystals, without zero-point energy, spin–orbit coupling, a Hubbard U or long-range dispersion forces."}, "values": {"volume_Å3_per_atom": 25.28, "density_g_per_cm3": 5.66, "formation_energy_eV_per_atom": -0.256, "band_gap_eV": 0.0, "magnetic_order": "none"}, "structure": {"cell": {"a": 11.093}, "sites": [["Ba", "2a", 0, 0, 0], ["Ba", "6c", 0.25, 0, 0.5], ["Ag", "6d", 0.25, 0.5, 0], ["Ge", "16i", 0.1828, 0.1828, 0.1828], ["Ge", "24k", 0, 0.115, 0.3072]], "relaxed_in": "revPBE", "starting_structure": "a calculated one from the Materials Project", "before_relaxation": {"space_group": "Pm-3n", "cell": {"a": 11.02}, "sites": [["Ba", "2a", 0, 0, 0], ["Ba", "6c", 0.25, 0, 0.5], ["Ag", "6d", 0.25, 0.5, 0], ["Ge", "16i", 0.1829, 0.1829, 0.1829], ["Ge", "24k", 0, 0.1152, 0.3073]]}}, "notes_on_the_results": {"notes": ["Relaxed Ba₄Ag₃Ge₂₀: space group Pm-3n, 54 atoms in the primitive cell, 25.28 Å³ per atom, 5.66 g/cm³", "Neighbours: Ba1 has 20 Ge (8 at 3.51 and 12 at 3.64 Å). Ba2 has 16 Ge (8 at 3.73 and 8 at 4.13 Å) and 4 Ag at 3.92 Å [4 more Ge at 4.32 Å]. Ag has 4 Ge at 2.61 Å and 4 Ba at 3.92 Å. Ge1 has 4 Ge (3 at 2.57 and 1 at 2.58 Å), 4 Ba (1 at 3.51 and 3 at 4.13 Å) and 3 Ag at 4.13 Å [9 more Ge at 4.06 to 4.17 Å]. Ge2 has 3 Ge (1 at 2.55 and 2 at 2.57 Å), 1 Ag at 2.61 Å and 3 Ba (1 at 3.64 and 2 at 3.73 Å) [1 more Ba at 4.32 Å].", "Formation energy: −0.256 eV per atom, from bcc Ba (space group Im-3m), fcc Ag (space group Fm-3m) and Ge (space group Fd-3m).", "Magnetism: no moments survive from a start with parallel spins.", "Band gap (revPBE): none, so it is a metal. Its Fermi level lies about 0.1 eV below a gap of about 0.3 eV, with 2 holes between them for every 54 atoms. The density of states at the Fermi level, averaged over about 0.1 eV, is 0.32 per eV per atom."]}, "run_times": {"this_calculation": ["The learned potential PET-MAD, first guess at the structure, which DFT may not use (54 atoms): 9 s on 4 vCPUs (AMD EPYC).", "revPBE single point, 3 runs (54 atoms): from 16 s (3×3×3 k-mesh, spin-polarised) to 37 s (32 k-points, spin-polarised, light settings) on 16 vCPUs (AMD EPYC), summing to 80 s.", "revPBE single point (54 atoms, 32 k-points, light settings): 24 s on 4 vCPUs (AMD EPYC).", "revPBE relaxation (54 atoms, 32 k-points, 5 steps): 27 s on 16 vCPUs (Intel Xeon).", "revPBE single point with band energies, 2 runs (54 atoms, 32 k-points, bands at 19 k-points): 50 to 51 s each on 16 vCPUs (AMD EPYC).", "Together these used 58 vCPU-minutes."]}}